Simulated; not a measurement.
{"layers_of": "cod", "formula": "C8H12", "series": "Only the coverage changes.", "abbreviations": {"cod": "1,5-cyclooctadiene, C8H12"}, "face": "θ-CuAl₂(001)", "about": "Part of a network of reactions for the thermal atomic layer deposition of CuAl2 on itself. The slab was cut from the crystal at rev-vdW-DF2's lattice (a = 6.044, c = 4.870 Å), and is 7.1 Å thick, with its lowest 55% of atoms held and Al outermost. In rev-vdW-DF2 it had the lowest surface energy of 29 endings of 9 low-index faces that aren't polar, each in its smallest cell, at chemical potentials midway between those of the film's equilibria with its two neighbouring solids. In rev-vdW-DF2's tests of this slab with Cl, CO and an adatom, a finer k-mesh than the energies' moved an energy of adsorption by up to 0.07 eV (5.8%), a wider cell (where the site was the same) by 0.02 eV (1.8%), and more held layers by 0.10 eV (8.0%), where the percentages are of those energies' mean size. The film is taken to be this form of the crystal, though it may grow in another, or be amorphous.", "method": "Plane-wave PAW DFT in our DFT code. rev-vdW-DF2 made the structures and vibrations, from starts that learned potentials proposed, and r²SCAN+rVV10, optB88-vdW and RPBE are single points on those structures. optB88-vdW is close kin to rev-vdW-DF2, so their agreement shows little. RPBE has no dispersion, so it binds large fragments too weakly, to the slab and to each other. A star marks what is adsorbed. Energies are electronic, with no zero-point energy unless they say so. PET-MAD ran with D3 dispersion. The slab is Al80Cu30, with its lowest 60 atoms held, in a cell of 1.83 nm² by 27.5 Å, with a dipole correction. Its k-mesh is 2×2 shifted for structures and 3×3 for energies, which are extrapolated from a Gaussian smearing of 0.2 eV. Each energy had a search for lower electronic states. rev-vdW-DF2's also tested for a magnet, and the other methods have spin only where it found one. Each layer is the lowest that was found with every copy whole and touching the slab, and with no atom of the slab over about 1.8 Å from its site. It has to repeat with the cell, so an order that doesn't fit is missed. Copies may not come within bonding distance, of about 1.25 single bonds, except by metal, Si or B atoms, or as bare P. Nothing here tests a layer against breaking up, or against a compound of the film. The cell holds only a few copies, and some counts can't pack evenly in it. So where the binding jumps, and by how much, depends on the cell as well as on the ligand. ", "known_errors": ["Against 9 binding energies of H, O and small molecules on Ru, Rh and Ir, derived from measurements, the mean absolute error was 0.33 eV (29% of the mean size) in rev-vdW-DF2, 0.49 (43%) in r²SCAN+rVV10, 0.33 (29%) in optB88-vdW and 0.29 (25%) in RPBE. In rev-vdW-DF2, all of them were too strong. RPBE's error is mostly that of NH₃ and two alkanes, which it binds too weakly or not at all. In rev-vdW-DF2, 7 differences between them of over 0.2 eV (0.61 on average) were 25% off, and 100% had the right sign. So rev-vdW-DF2 missed our pass mark (0.2 eV and 25%, with differences under 50% off and 85% right in sign). Trends between faces are barely tested. No measured case had a halogen, a precursor or a large ligand, or was on Mo or a compound.", "Against the 7 densest layers seen in vacuum on Ru and Rh, the mean absolute error was 0.10 of a layer (17% of the mean size) in rev-vdW-DF2, 0.14 (23%) in r²SCAN+rVV10, 0.10 (17%) in optB88-vdW and 0.08 (14%) in RPBE. Ours end where one more molecule binds by under 30 kT, partly at assumed temperatures, and Cl's and Br's were 56% and 31% too dense in rev-vdW-DF2, though slow sticking may limit the measured ones. Against 2 measured falls of binding with coverage on Ru, the mean absolute error was 0.18 eV (41% of the mean size) in rev-vdW-DF2, 0.15 (34%) in r²SCAN+rVV10, 0.18 (40%) in optB88-vdW and 0.07 (16%) in RPBE. So rev-vdW-DF2 met our pass mark (20% in the layers, and 0.2 eV and 50% in the falls). No measured case was of a large ligand, or on Mo or a compound.", "For 42 random fragments and faces, a search twice as long from another seed differed by 0.010 eV a copy on average over 216 counts (4% of their mean change with coverage), and 0.24 at worst, where no atom of the slab had moved by over 0.8 Å. Where one had, it was 0.037 eV a copy on average over 69 counts (11% of their mean change with coverage), and 0.23 at worst.", "In 54 random cases with no spin in the narrower cells, VASP's r²SCAN+rVV10 gave the changes in a copy's mean energy with coverage within 0.011 eV of this program's on average (2.4% of their mean size), and 0.05 eV at worst."], "search": "At each count the learned potential PET-MAD began 48 to 112 relaxations, of ordered and random arrangements and of changes to the lowest. Another learned potential also ranked the lowest, with short anneals. DFT relaxed up to 5 of each count, and a lower one may exist.", "reaction": "cod(g) → cod*", "how_to_read": "A further copy's energy is the mean for those added since the row before. Structures have z from the clean slab's highest atom, and leave out H. Distances between copies leave out H.", "clean_face_in_rev-vdW-DF2": {"sides_Å": [[13.52, 0.0], [0.0, 13.52]], "repeats_of_its_smallest_cell": 5, "work_function_eV": 4.06, "highest_atoms_Å": "Al 4.99 8.20 -2.27; Al 10.39 10.90 -2.27; Al 2.28 0.08 -2.27; Al 7.69 2.79 -2.27; Al 13.09 5.49 -2.27; Al 8.20 8.53 -2.27; Al 0.09 11.23 -2.27; Al 5.49 0.42 -2.27; Al 10.90 3.12 -2.27; Al 2.79 5.83 -2.27; Al 5.32 4.98 -2.27; Al 10.73 7.69 -2.27; Al 2.62 10.39 -2.27; Al 8.02 13.09 -2.27; Al 13.43 2.28 -2.27; Al 8.53 5.32 -2.27; Al 0.42 8.02 -2.27; Al 5.83 10.73 -2.27; Al 11.23 13.43 -2.27; Al 3.12 2.62 -2.27; Cu 6.76 6.76 -0.96; Cu 12.16 9.46 -0.96; Cu 4.05 12.16 -0.96; Cu 9.46 1.35 -0.96; Cu 1.35 4.05 -0.96; Cu 2.70 8.11 -0.96; Cu 8.11 10.81 -0.96; Cu 0.00 0.00 -0.96; Cu 5.41 2.70 -0.96; Cu 10.81 5.41 -0.96; Al 9.05 6.87 0.00; Al 0.94 9.57 0.00; Al 6.34 12.28 0.00; Al 11.75 1.46 0.00; Al 3.64 4.16 0.00; Al 6.87 4.47 0.00; Al 12.27 7.17 0.00; Al 4.16 9.88 0.00; Al 9.57 12.58 0.00; Al 1.46 1.77 0.00; Al 6.65 9.05 0.00; Al 12.05 11.75 0.00; Al 3.94 0.94 0.00; Al 9.35 3.64 0.00; Al 1.24 6.34 0.00; Al 4.47 6.65 0.00; Al 9.88 9.35 0.00; Al 1.77 12.05 0.00; Al 7.18 1.24 0.00; Al 12.58 3.94 0.00"}, "layers": [{"copies": 1, "per_nm²": 0.5, "each_further_copy_eV": {"rev-vdW-DF2": -1.26, "r²SCAN+rVV10": -1.44, "optB88-vdW": -1.35, "RPBE": -0.26, "range": "1.18 eV, 110% of their mean size (0.18 eV without RPBE)", "signs": "agree"}, "in_rev-vdW-DF2": {"copies_by_their_bonds": {"C to 1 Al (×2)": 1}, "bonds_to_the_slab_Å": {"C–Al": "2.03"}, "mean_bader_charge_e": -1.33, "work_function_eV": 4.07, "largest_move_of_a_slab_atom_Å": 0.34, "structure_Å": "C 7.82 -0.38 5.00; C 6.67 -1.06 5.02; C 5.41 -0.59 4.37; C 5.31 -1.06 2.89; C 6.53 -0.73 2.02; C 6.97 0.75 2.03; C 8.20 1.07 2.90; C 7.99 1.01 4.43"}}, {"copies": 2, "per_nm²": 1.1, "each_further_copy_eV": {"rev-vdW-DF2": -1.35, "r²SCAN+rVV10": -1.53, "optB88-vdW": -1.48, "RPBE": -0.23, "range": "1.30 eV, 113% of their mean size (0.18 eV without RPBE)", "signs": "agree"}, "mean_of_all_copies_eV": {"rev-vdW-DF2": -1.31, "r²SCAN+rVV10": -1.48, "optB88-vdW": -1.41, "RPBE": -0.25}, "in_rev-vdW-DF2": {"copies_by_their_bonds": {"C to 1 Al (×2)": 2}, "bonds_to_the_slab_Å": {"C–Al": "2.02 to 2.04"}, "to_the_nearest_other_copy_Å": "4.13", "mean_bader_charge_e": -1.34, "work_function_eV": 4.09, "largest_move_of_a_slab_atom_Å": 0.48, "structure_Å": "C 0.09 11.28 4.93; C 1.23 11.99 4.96; C 2.52 11.50 4.40; C 2.69 11.90 2.91; C 1.51 11.53 2.00; C 1.08 10.04 2.04; C -0.18 9.74 2.88; C -0.04 9.87 4.42; C 13.31 2.41 5.00; C 12.17 1.70 5.07; C 10.89 2.12 4.43; C 10.76 1.58 2.99; C 11.95 1.89 2.06; C 12.37 3.38 1.99; C 13.61 3.75 2.82; C 13.44 3.76 4.36"}}, {"copies": 3, "per_nm²": 1.6, "each_further_copy_eV": {"rev-vdW-DF2": -1.33, "r²SCAN+rVV10": -1.28, "optB88-vdW": -1.52, "RPBE": 0.05, "range": "1.57 eV, 150% of their mean size (0.24 eV without RPBE)", "signs": "differ, but only by RPBE's"}, "mean_of_all_copies_eV": {"rev-vdW-DF2": -1.31, "r²SCAN+rVV10": -1.41, "optB88-vdW": -1.45, "RPBE": -0.15}, "in_rev-vdW-DF2": {"copies_by_their_bonds": {"C to 1 Al (×2)": 3}, "bonds_to_the_slab_Å": {"C–Al": "2.02 to 2.05"}, "to_the_nearest_other_copy_Å": "3.68 to 3.80", "mean_bader_charge_e": -1.31, "work_function_eV": 4.17, "largest_move_of_a_slab_atom_Å": 0.66, "structure_Å": "C 12.81 5.10 4.72; C 12.09 6.23 4.77; C 12.64 7.57 4.40; C 12.43 7.86 2.89; C 12.89 6.75 1.94; C 14.38 6.33 2.10; C 14.61 5.03 2.88; C 14.28 5.02 4.39; C 11.14 12.95 5.31; C 11.86 14.08 5.28; C 13.16 14.24 4.56; C 12.94 14.70 3.09; C 11.95 13.82 2.30; C 12.28 12.32 2.30; C 11.34 11.48 3.18; C 11.56 11.63 4.71; C 8.89 3.98 5.17; C 8.18 5.12 5.06; C 6.90 5.27 4.30; C 7.05 5.47 2.78; C 7.48 4.24 1.96; C 8.96 3.82 2.12; C 9.21 2.63 3.06; C 8.53 2.72 4.45"}}, {"copies": 4, "per_nm²": 2.2, "each_further_copy_eV": {"rev-vdW-DF2": -1.29, "r²SCAN+rVV10": -1.23, "optB88-vdW": -1.48, "RPBE": -0.24, "range": "1.24 eV, 117% of their mean size (0.25 eV without RPBE)", "signs": "agree"}, "mean_of_all_copies_eV": {"rev-vdW-DF2": -1.31, "r²SCAN+rVV10": -1.37, "optB88-vdW": -1.46, "RPBE": -0.17}, "in_rev-vdW-DF2": {"copies_by_their_bonds": {"C to 1 Al (×2)": 4}, "bonds_to_the_slab_Å": {"C–Al": "2.02 to 2.06"}, "to_the_nearest_other_copy_Å": "3.71 to 4.62", "mean_bader_charge_e": -1.3, "work_function_eV": 4.24, "largest_move_of_a_slab_atom_Å": 0.65, "structure_Å": "C -0.32 11.51 4.72; C 0.81 12.24 4.77; C 2.15 11.70 4.39; C 2.44 11.91 2.88; C 1.34 11.43 1.93; C 0.94 9.94 2.10; C -0.36 9.70 2.88; C -0.38 10.05 4.39; C 8.57 12.24 5.31; C 7.47 13.00 5.34; C 6.15 12.67 4.69; C 6.06 12.97 3.17; C 6.88 12.04 2.27; C 8.40 12.34 2.30; C 9.23 11.30 3.06; C 8.72 10.99 4.50; C 4.47 5.13 5.23; C 4.52 6.47 5.27; C 5.64 7.28 4.68; C 5.36 7.64 3.20; C 4.98 6.45 2.31; C 5.97 5.27 2.32; C 5.54 4.05 3.15; C 5.54 4.23 4.69; C 11.12 3.24 4.99; C 12.22 4.00 4.90; C 13.50 3.52 4.29; C 13.56 3.81 2.77; C 12.35 3.32 1.95; C 11.98 1.83 2.11; C 10.82 1.52 3.08; C 11.04 1.80 4.59"}}, {"copies": 5, "per_nm²": 2.7, "each_further_copy_eV": {"rev-vdW-DF2": -1.27, "r²SCAN+rVV10": -1.2, "optB88-vdW": -1.55, "RPBE": 0.83, "range": "2.38 eV, 196% of their mean size (0.35 eV without RPBE)", "signs": "differ, but only by RPBE's"}, "mean_of_all_copies_eV": {"rev-vdW-DF2": -1.3, "r²SCAN+rVV10": -1.33, "optB88-vdW": -1.48, "RPBE": 0.03}, "in_rev-vdW-DF2": {"copies_by_their_bonds": {"C to 1 Al (×2)": 5}, "bonds_to_the_slab_Å": {"C–Al": "2.00 to 2.08"}, "to_the_nearest_other_copy_Å": "3.55 to 3.67", "mean_bader_charge_e": -1.28, "work_function_eV": 4.33, "largest_move_of_a_slab_atom_Å": 0.72, "structure_Å": "C 7.50 10.61 5.46; C 7.17 9.31 5.39; C 5.96 8.81 4.66; C 6.25 8.45 3.18; C 6.93 9.54 2.34; C 6.30 10.94 2.38; C 6.96 11.94 3.34; C 6.71 11.73 4.86; C 11.40 13.35 4.96; C 12.01 12.16 5.09; C 11.48 10.90 4.49; C 12.03 10.71 3.05; C 11.81 11.89 2.10; C 10.35 12.35 1.97; C 10.02 13.63 2.77; C 10.05 13.54 4.32; C 10.53 5.20 5.17; C 9.84 4.05 5.21; C 8.47 3.87 4.62; C 8.54 3.44 3.13; C 9.47 4.30 2.27; C 9.13 5.80 2.27; C 10.07 6.68 3.11; C 10.00 6.50 4.64; C 2.51 1.96 5.12; C 3.17 0.80 5.15; C 2.82 -0.38 4.30; C 3.57 -0.35 2.94; C 3.43 0.93 2.11; C 1.96 1.38 1.92; C 1.51 2.54 2.82; C 1.27 2.21 4.31; C 1.08 8.76 5.30; C 0.45 7.58 5.36; C 0.96 6.29 4.79; C 0.74 6.08 3.27; C 1.60 6.95 2.34; C 1.20 8.43 2.31; C 2.13 9.37 3.08; C 2.36 8.98 4.57"}}, {"copies": 6, "per_nm²": 3.3, "each_further_copy_eV": {"rev-vdW-DF2": -0.42, "r²SCAN+rVV10": -0.51, "optB88-vdW": -0.67, "RPBE": 2.12, "range": "2.79 eV, 300% of their mean size (0.25 eV without RPBE)", "signs": "differ, but only by RPBE's"}, "mean_of_all_copies_eV": {"rev-vdW-DF2": -1.15, "r²SCAN+rVV10": -1.2, "optB88-vdW": -1.34, "RPBE": 0.38}, "in_rev-vdW-DF2": {"copies_by_their_bonds": {"C to 1 Al (×2)": 6}, "bonds_to_the_slab_Å": {"C–Al": "2.01 to 2.10"}, "to_the_nearest_other_copy_Å": "3.37 to 3.60", "mean_bader_charge_e": -1.26, "work_function_eV": 4.3, "largest_move_of_a_slab_atom_Å": 0.8, "structure_Å": "C 6.53 3.62 5.08; C 5.60 4.57 5.23; C 4.24 4.53 4.60; C 4.11 5.04 3.14; C 4.72 4.12 2.08; C 6.23 4.09 2.07; C 6.84 2.83 2.69; C 6.39 2.47 4.14; C 11.27 13.38 4.98; C 11.94 12.22 5.10; C 11.47 10.94 4.48; C 12.01 10.78 3.03; C 11.72 11.94 2.08; C 10.24 12.35 1.98; C 9.90 13.62 2.79; C 9.92 13.51 4.34; C 7.47 10.64 5.49; C 7.22 9.32 5.42; C 6.05 8.75 4.70; C 6.33 8.41 3.21; C 6.95 9.53 2.36; C 6.25 10.90 2.39; C 6.84 11.94 3.37; C 6.61 11.71 4.88; C 1.38 9.10 5.24; C 0.70 7.96 5.43; C 1.08 6.62 4.88; C 0.74 6.32 3.39; C 1.56 7.10 2.36; C 1.16 8.57 2.26; C 2.16 9.54 2.89; C 2.57 9.20 4.35; C 11.12 6.18 5.29; C 11.21 4.85 5.38; C 10.14 3.94 4.90; C 10.34 3.46 3.45; C 10.32 4.52 2.33; C 9.42 5.76 2.40; C 9.96 6.99 3.16; C 9.97 6.94 4.71; C 2.77 0.49 5.15; C 2.09 1.65 5.19; C 0.95 2.00 4.28; C 1.36 2.43 2.85; C 1.86 1.32 1.90; C 3.30 0.81 2.13; C 3.38 -0.52 2.90; C 2.50 -0.60 4.17"}}, {"copies": 7, "per_nm²": 3.8, "mean_of_all_copies_eV": {"rev-vdW-DF2": -0.67, "r²SCAN+rVV10": -0.74, "optB88-vdW": -0.85, "RPBE": 1.16}, "in_rev-vdW-DF2": {"copies_by_their_bonds": {"C to 1 Al (×2)": 7}, "bonds_to_the_slab_Å": {"C–Al": "2.00 to 2.11"}, "to_the_nearest_other_copy_Å": "3.01 to 3.41", "mean_bader_charge_e": -1.27, "work_function_eV": 4.23, "largest_move_of_a_slab_atom_Å": 0.82, "structure_Å": "C 1.38 11.74 5.12; C 1.77 12.95 5.55; C 1.16 14.25 5.10; C 1.59 14.78 3.70; C 0.97 14.10 2.47; C 1.54 12.71 2.19; C 0.71 11.53 2.67; C 0.27 11.58 4.14; C 0.13 8.12 5.13; C 0.88 7.01 5.12; C 0.54 5.82 4.29; C 1.10 5.79 2.85; C 0.65 6.89 1.90; C -0.83 7.26 1.99; C -1.16 8.45 2.87; C -1.18 8.26 4.40; C 5.87 8.51 1.81; C 4.84 9.63 1.89; C 3.55 9.37 2.70; C 3.54 8.19 3.68; C 4.09 8.52 5.03; C 5.36 8.80 5.31; C 6.54 8.83 4.38; C 6.57 8.00 3.09; C 9.45 4.18 5.10; C 10.34 3.19 5.23; C 11.78 3.23 4.77; C 12.09 2.96 3.27; C 11.57 3.98 2.27; C 10.06 4.08 2.17; C 9.51 5.35 2.81; C 9.74 5.44 4.35; C 4.49 3.80 6.28; C 5.53 4.65 6.23; C 6.03 5.32 4.98; C 6.31 4.36 3.78; C 5.47 4.59 2.51; C 4.18 3.76 2.60; C 3.37 4.09 3.87; C 3.60 3.30 5.18; C 5.11 0.18 5.04; C 6.18 0.96 5.23; C 7.51 0.70 4.60; C 7.81 1.35 3.23; C 6.80 1.08 2.11; C 6.31 -0.38 1.94; C 4.96 -0.62 2.62; C 5.04 -1.00 4.12; C 10.36 11.03 5.48; C 11.08 12.15 5.34; C 10.77 13.29 4.40; C 10.82 13.10 2.85; C 9.80 12.20 2.17; C 10.12 10.72 2.31; C 9.25 10.02 3.35; C 9.12 10.73 4.72"}}, {"copies": 8, "per_nm²": 4.4, "mean_of_all_copies_eV": {"rev-vdW-DF2": 0.2, "r²SCAN+rVV10": 0.1, "optB88-vdW": 0.03, "RPBE": 2.31}, "in_rev-vdW-DF2": {"copies_by_their_bonds": {"C to 1 Al (×2)": 7, "C to 1 Al; C to 2 Al; H to 1 Al": 1}, "bonds_to_the_slab_Å": {"C–Al": "1.99 to 2.19", "H–Al": "1.90"}, "to_the_nearest_other_copy_Å": "2.94 to 3.17", "mean_bader_charge_e": -1.32, "work_function_eV": 4.1, "largest_move_of_a_slab_atom_Å": 1.16, "structure_Å": "C 10.92 4.02 5.55; C 12.03 4.76 5.53; C 13.22 4.38 4.71; C 13.23 4.76 3.21; C 12.12 4.43 2.22; C 11.45 3.08 2.18; C 10.46 2.69 3.29; C 10.83 2.73 4.80; C 6.68 12.11 2.44; C 8.19 12.24 2.41; C 8.75 12.71 3.75; C 7.98 13.78 4.51; C 7.22 13.35 5.73; C 6.53 12.23 5.90; C 6.41 11.03 4.99; C 6.12 11.10 3.45; C 12.46 11.30 5.58; C 13.17 12.42 5.77; C 12.72 13.73 5.20; C 13.04 14.03 3.71; C 12.13 13.45 2.62; C 12.36 11.96 2.42; C 11.40 11.10 3.22; C 11.23 11.34 4.75; C 6.19 4.20 5.37; C 7.08 5.15 5.05; C 8.27 4.84 4.21; C 8.24 5.06 2.69; C 7.37 4.13 1.84; C 7.23 2.69 2.30; C 6.07 2.55 3.30; C 6.27 2.81 4.83; C 2.92 6.37 2.18; C 4.27 5.91 1.71; C 5.47 6.41 2.56; C 5.31 7.68 3.39; C 4.79 7.59 4.80; C 4.00 6.67 5.34; C 3.47 5.47 4.63; C 2.50 5.67 3.46; C 1.94 9.93 6.24; C 1.14 8.86 6.13; C 0.78 8.22 4.83; C 0.32 9.13 3.65; C 1.21 9.09 2.40; C 2.46 9.98 2.52; C 3.09 9.82 3.91; C 2.54 10.68 5.08; C 2.19 1.47 5.11; C 2.92 0.37 5.29; C 4.00 -0.08 4.36; C 3.56 -0.38 2.91; C 3.54 0.79 1.92; C 2.12 1.25 1.69; C 1.78 2.40 2.61; C 2.41 2.48 4.03; C 9.57 7.73 5.40; C 8.53 8.31 4.80; C 8.75 9.18 3.61; C 8.41 8.64 2.22; C 9.56 7.93 1.48; C 10.98 7.89 2.06; C 11.15 7.19 3.43; C 10.95 7.86 4.83"}}], "denser_layers": "The search stopped once further copies bound over 3.5 eV more weakly than a lone one on PET-MAD. Beyond 6 in the cell further copies are unbound against cod(g) in every method, so those rows are forced packings. A real layer may saturate well before that, or take up more by rebuilding the face further.", "lower_structures": ["In rev-vdW-DF2, with 8 in the cell, a start in which a copy rose out of contact with the slab ended 4.39 eV a cell lower, so that layer is at best metastable."], "whether_the_methods_agree_on_further_copies": {"margin_eV": 0.05, "on_each_member's_sign": {"agree": 3, "disagree": 3}, "on_each_pair's_order": {"agree": 5, "disagree": 5, "too_close_to_tell": 5}}, "doubts": ["Some of these results are doubtful; see the notes after them."], "notes_on_the_results": {"doubts": ["With 7, 8 in the cell, atoms of the slab move by up to 1.2 Å, which the listed structures don't show. So those energies include a lifting of atoms or a rebuilding of the face, which wasn't searched for itself. They can lie several eV a cell above the lowest, so no further copy's energy is listed between such a row and the next."]}, "run_times": ["a search for a fragment's layers with the learned potential PET-MAD (270 atoms): 6,737 s on 16 vCPUs (AMD EPYC).", "anneals by molecular dynamics, and relaxations with a learned potential, and not DFT, 8 runs (130 to 270 atoms): 128 to 150 s each on one shared H100.", "relaxations with a learned potential, and not DFT, 8 runs (130 to 270 atoms): 2 to 5 s each on one shared H100.", "rev-vdW-DF2 relaxation of a slab in our DFT code, 33 runs (110 to 270 atoms): 31 to 1,633 s each on 16 vCPUs (AMD EPYC, Intel Xeon).", "rev-vdW-DF2 single point on a slab in our DFT code, with a search for lower electronic states, 6 runs (110 to 190 atoms): 26 to 504 s each on 16 vCPUs (AMD EPYC).", "r²SCAN+rVV10 single point on a slab in our DFT code, with a search for lower electronic states, 5 runs (110 to 190 atoms): 165 to 396 s each on 16 vCPUs (AMD EPYC).", "optB88-vdW single point on a slab in our DFT code, with a search for lower electronic states, 5 runs (110 to 190 atoms): 61 to 164 s each on 16 vCPUs (AMD EPYC).", "RPBE single point on a slab in our DFT code, with a search for lower electronic states, 5 runs (110 to 190 atoms): 47 to 123 s each on 16 vCPUs (AMD EPYC).", "rev-vdW-DF2 single point on a slab in our DFT code, with a search for lower electronic states, 4 runs (210 to 270 atoms): 293 to 586 s each on 32 vCPUs (AMD EPYC, Intel Xeon).", "r²SCAN+rVV10 single point on a slab in our DFT code, with a search for lower electronic states, 4 runs (210 to 270 atoms): 193 to 382 s each on 32 vCPUs (AMD EPYC, Intel Xeon).", "optB88-vdW single point on a slab in our DFT code, with a search for lower electronic states, 4 runs (210 to 270 atoms): 101 to 255 s each on 32 vCPUs (AMD EPYC, Intel Xeon).", "RPBE single point on a slab in our DFT code, with a search for lower electronic states, 4 runs (210 to 270 atoms): 61 to 165 s each on 32 vCPUs (AMD EPYC, Intel Xeon)."]}